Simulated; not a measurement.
{"formula": "GaN", "space_group": "P4_2/mnm", "property": "refractive index and optical absorption", "method": {"name": "r²SCAN by independent particles, moved to HSE06's gap, without excitons, local fields, phonons or spin–orbit coupling", "program": "dft", "known_error": "In our tests on 54 crystals with direct gaps over 1.2 eV, it missed the refractive index measured below the gap by 3% on average, while Abbe numbers were about a quarter too high, and absorption near the edge was often only half the measured."}, "notes": ["The onsets share the error of HSE06's gap. In our tests on 150 semiconductors to which it gave 1 to 4 eV, HSE06 missed the measured gap by 0.3 eV on average, and was up to about 1 eV too narrow in ionic ones.", "The remaining notes are on the crystal's structure and ground state.", "The gap in r²SCAN is typically 20 to 30% too narrow, by our tests."], "structure": {"cell": {"a": 5.468, "c": 3.182}, "sites": [["Ga", "4f", 0.1792, 0.1792, 0], ["N", "4g", 0.1828, 0.8172, 0]], "relaxed_in": "r²SCAN", "starting_structure": "a calculated one from the Alexandria database"}, "values": {"refractive_index_at_long_wavelengths": 2.19, "electronic_permittivity": 4.81, "refractive_index_at_589_nm": 2.26, "birefringence_at_long_wavelengths": 0.002, "birefringence_at_589_nm": 0.005, "abbe_number": 22, "onset_of_direct_absorption_at_1_per_μm_eV": 3.22, "onset_above_band_gap_eV": 0.03, "onset_of_direct_absorption_at_10_per_μm_eV": 4.18, "direct_absorption_at_589_nm_per_μm": 0, "efficiency_of_an_ideal_solar_cell_0.5_μm_thick_by_direct_absorption_percent": 2.6}, "measured": ["Measured on GaN (wurtzite, P63mc): electronic permittivity 5.4.", "Measured on GaN (wurtzite, P63mc): electronic permittivity 5.2 (averaged over three Cartesian directions).", "Measured on GaN (P63mc): electronic permittivity 5.35.", "Measured on GaN (hexagonal, P63mc): refractive index 2.4.", "Measured on GaN (wurtzite, P63mc): refractive index 2.33 (visible range)."], "ground_state": {"method": "r²SCAN", "program": "dft", "energy_above_hull_meV_per_atom": 56, "magnetic_order": "none"}, "notes_on_the_results": {"notes": ["Every transition is moved up by 0.85 eV, which makes the least direct gap 3.20 eV, as in HSE06. That is also its band gap, to within 0.02 eV.", "The transition across r²SCAN's least direct gap, at Γ, is allowed: its Kane energy 2|p|²/m is 7.16 eV, as a mean over polarisations (11 across c and 0.00 along c). That is summed over the 2 transitions within about 0.03 eV of the lowest. Another strong transition lies only 0.11 eV higher, and isn't counted.", "Some polarisation reaches 1 per μm at 3.21 eV, and at 3.31 eV all of them do, a spread of 0.11 eV. By axis, it is first reached at 3.21 eV across c and 3.31 eV along c.", "Up to 10 eV, the mean ε₂, smoothed, has peaks of 7.1 at 7.4 eV and 6.8 at 9.2 eV.", "Sunlight (AM1.5G) offers 1.1 mA/cm² above the band gap of 3.19 eV, of which a film 500 nm thick on a mirror, with no reflection at its front, absorbs 1.0. With only the radiative loss of a perfect absorber with that gap, a film's efficiency would be 2.6%.", "The remaining notes are on the crystal's structure and ground state.", "The crystal lies 56 meV per atom above another structure of this formula, one from the Materials Project in space group P6_3mc."]}, "run_times": {"this_property": ["HSE06 single point with band energies (8 atoms, 108 k-points, bands at 1 k-point): 11 s on 16 vCPUs (AMD EPYC).", "r²SCAN single point with independent-particle optics, 2 runs (8 atoms, 160 k-points): 7 s (1 k-point for the optics, 12 empty bands) and 88 s (23 empty bands) on 4 vCPUs (AMD EPYC).", "Together these used 9.3 vCPU-minutes."]}}